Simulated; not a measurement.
{"formula": "Sc6Co5Ga", "space_group": "Immm", "property": "electric field gradients and quadrupole couplings", "method": {"name": "r²SCAN", "program": "dft", "known_error": "In our tests on 74 crystals, none a known magnet or with a U, 83 quadrupole couplings lay typically 10% from the measured ones, but small ones can be far off, and in four salts with nearly degenerate d orbitals Fe's Mössbauer splittings were mostly 1.6 to 3 times too large."}, "notes": ["The gradients are for atoms at rest. Vzz is the tensor's principal value of largest size. A coupling is the size of eQVzz/h, for the isotope's tabulated quadrupole moment Q (Stone, IAEA, INDC(NDS)-0833, 2021). A site's number counts its element's sites in the structure's order.", "The gradients are those of the magnetic state, whose order, uneven filling of the orbitals or slight distortion can give a site a gradient or an asymmetry that the structure's symmetry forbids. Where it makes a site's atoms differ, the largest is given. An NQR line leaves out the hyperfine field of that order, which would split it.", "The remaining notes are on the crystal's structure and ground state.", "r²SCAN puts the magnetic metals Cr, Fe and Co too low in energy beside many of their compounds, so one that has been made can seem unstable, most of all where that element is among its competing phases.", "r²SCAN can give a metal moments that are too large, or that the real one lacks, and can choose the wrong order."], "caution": "Some of these results are doubtful; see the notes after them.", "values": {"sites": {"Sc1": {"Vzz_1e21_V_per_m2": 0.58, "asymmetry": 0.39, "isotope": "45Sc", "quadrupole_coupling_size_MHz": 3.06, "highest_NQR_line_MHz": 0.647}, "Sc2": {"Vzz_1e21_V_per_m2": 0.5, "asymmetry": 0.14, "isotope": "45Sc", "quadrupole_coupling_size_MHz": 2.65, "highest_NQR_line_MHz": 0.566}, "Co1": {"Vzz_1e21_V_per_m2": 2.72, "asymmetry": 0.43, "isotope": "59Co", "quadrupole_coupling_size_MHz": 27.6, "highest_NQR_line_MHz": 5.8}, "Co2": {"Vzz_1e21_V_per_m2": 0.37, "asymmetry": 0.51, "isotope": "59Co", "quadrupole_coupling_size_MHz": 3.74, "highest_NQR_line_MHz": 0.779}, "Co3": {"Vzz_1e21_V_per_m2": -1.58, "asymmetry": 0.29, "isotope": "59Co", "quadrupole_coupling_size_MHz": 16.0, "highest_NQR_line_MHz": 3.4}, "Ga": {"Vzz_1e21_V_per_m2": 0.78, "asymmetry": 0.74, "Vzz_axis": "along b", "isotope": "69Ga", "quadrupole_coupling_size_MHz": 3.21, "highest_NQR_line_MHz": 1.75}}}, "structure": {"cell": {"a": 4.508, "b": 6.43, "c": 13.508}, "sites": [["Sc", "4g", 0, 0.2339, 0], ["Sc", "8l", 0, 0.2576, 0.3282], ["Co", "2b", 0, 0.5, 0.5], ["Co", "4i", 0, 0, 0.1663], ["Co", "4j", 0.5, 0, 0.3376], ["Ga", "2c", 0.5, 0.5, 0]], "relaxed_in": "r²SCAN", "starting_structure": "a calculated one from the Alexandria database"}, "ground_state": {"method": "r²SCAN", "program": "dft", "energy_above_hull_meV_per_atom": 13, "magnetic_order": "ferromagnetic"}, "notes_on_the_results": {"notes": ["At Ga, a coarser mesh of k-points changes the gradient by 6%.", "By Löwdin's projections, Ga's p orbital along the axis of Vzz holds 0.99 electrons, and the two across it 1.03 each on average. These counts move charge from anions to cations, so they compare only between sites with like neighbours, and to about 0.03 electron. In our tests an imbalance of under 0.2 electron followed the gradient poorly.", "At Sc1, Sc2, Co1, Co2 and Co3, a coarser mesh of k-points may change the gradient by up to a quarter, or by 0.04 × 10²¹ V/m² where it is small."]}, "run_times": {"this_property": ["r²SCAN single point with electric field gradients, 2 runs (12 atoms, spin-polarised): 44 s (480 k-points) and 2.0 min (960 k-points) on 16 vCPUs (AMD EPYC).", "r²SCAN single point (12 atoms, 576 k-points, spin-polarised): 71 s on 16 vCPUs (AMD EPYC).", "Together these used 63 vCPU-minutes."]}}